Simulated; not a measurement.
{"formula": "Gd2CBr", "space_group": "P6_3/mmc", "property": "magnetic moments under pressure", "method": {"name": "r²SCAN, from cells of slightly less and more volume with the shape and atoms relaxed, at 0 K", "program": "dft", "known_error": "In our tests of r²SCAN on three strongly magnetic metals, the net moment's fall with pressure was within 12% of the measured one in two of them, but three times too small in YFe₂, and in 29 crystals whose d ln m/d ln V was 1 or more, another meta-GGA found no magnetic order in half, and typically differed by a factor of two in the rest."}, "notes": ["The remaining notes are on the crystal's structure and ground state.", "r²SCAN can choose the wrong magnetic order in a metal."], "structure": {"cell": {"a": 3.733, "c": 14.295}, "sites": [["Gd", "4f", "1/3", "2/3", 0.5899], ["C", "2a", 0, 0, 0], ["Br", "2c", "1/3", "2/3", 0.25]], "relaxed_in": "r²SCAN", "starting_structure": "a calculated one from the Materials Project"}, "values": {"log_moment_slope_with_log_volume": 0.04, "hydrostatic_bulk_modulus_GPa": 72.6}, "ground_state": {"method": "r²SCAN", "program": "dft", "energy_above_hull_meV_per_atom": 0, "magnetic_order": "ferromagnetic"}, "notes_on_the_results": {"notes": ["With 2% less and more volume (steps of 0.02 in ln V), and the shape and atoms relaxed, in the same magnetic order, the pressure changes by +1.52 and −1.39 GPa, which is a bulk modulus of 72.6 GPa. Each 1% of volume changes a by 0.31% and c by 0.39%.", "The integral of the spin density's size, which is 3.80 μB per atom, changes by −0.10% when squeezed and by +0.07% when stretched, so d ln m/d ln V is 0.04. The net moment changes by −0.011 and +0.006 μB per formula unit."]}, "run_times": {"this_property": ["r²SCAN relaxation in a fixed cell, 5 runs (8 atoms, 676 k-points, spin-polarised): from 14 s to 20 s (both of those: 2 steps) on 16 vCPUs, summing to 83 s."]}}